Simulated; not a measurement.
{"property": "adsorption energy", "adsorbate": "PH3", "adsorbate_name": "phosphine", "adsorbate_formula": "H3P", "surface": "a free sheet of graphene", "series": ["Adsorption of the hydrides of Si, P, S and Cl on a free sheet of graphene, changing the element", "Adsorption of the hydrides of group 15 on a free sheet of graphene, changing the element", "Adsorption of PH3 on layered materials, changing the material"], "definition": "The energy of the slab with one adsorbate, less those of the relaxed clean slab and the free adsorbate, so that a negative one means binding. It has no zero-point, thermal or spin–orbit term.", "method": "Plane-wave PAW DFT, with a dipole correction and Gaussian smearing of 0.2 eV, extrapolated to none. r²SCAN+rVV10 relaxed the slabs at a cutoff of 570 eV with a shifted 3×3 mesh. rev-vdW-DF2 and RPBE-D3 are self-consistent single points on those structures, at 510 eV. D3 is the dftd3 library's, with zero damping for RPBE. The free adsorbate is in a box, at Γ with 0.01 eV of smearing. The DFT code's cutoffs are the middle of a smooth edge, and its single points have its search for lower electronic states. The slab's runs have no spin.", "slab": "The sheet has the bulk crystal's lattice, and one atom is held so that it can't drift. Its cell has 50 C, and one adsorbate on one side, which is 0.77 per nm².", "search": "The learned potential PET-MAD with D3 and another learned potential proposed poses from 208 starts and 48 further moves. DFT took a few steps in 10 trials, and went on to relax 4. The search was for the whole molecule, and didn't look for its reactions, whose products may lie much lower. Starts were put in contact, so a barrier may lie between the gas and a structure here.", "known_errors": "Against 9 measured energies of hydrocarbons, N₂ and CO on graphite or graphene, r²SCAN+rVV10 passed our check. It missed them by 0.01 eV on average (3% of their mean), and changes between like cases by 0.02 eV (7%). The other methods' errors in the energies were 6% in rev-vdW-DF2 and 6% in RPBE-D3. None of those adsorbates had P, so this case counts as unchecked. In 76 adsorptions of molecules on silicon and, less often, its oxide and nitride, mostly weak ones, the mean differences from our values corrected to CCSD(T) were 8% (0.05 eV) for r²SCAN+rVV10, 10% for rev-vdW-DF2, 12% for ωB97M-V, 15% for RPBE-D3 and 17% for HSE06-D3. In 70 random cases, two searches that were at least as thorough as this one differed by over 0.05 eV in five (by up to 1.2 eV, or about 50%), and in a sixth only one of them found a minimum with the molecule whole. So a lower structure is missed in a few per cent or more. In 25 cases, 1.3 to 2 times the area moved the energy by 0.02 eV on average (1%), and 0.19 at most. In 27 cases on nine crystalline faces, a slab half as thick again moved it by 0.01 eV on average (1%) and 0.08 at most, but on rutile TiO₂(110) the thickness moved it by up to 0.3 eV (12%).", "adsorption_energy_eV": {"r²SCAN+rVV10": -0.19, "rev-vdW-DF2": -0.19, "RPBE-D3": -0.19}, "agreement": "The 3 functionals agree on the sign. They span 0.00 eV, or 0% of r²SCAN+rVV10's value.", "in_r²SCAN+rVV10": {"geometry": {"about": "A bond here is a distance within 0.4 Å of the sum of two covalent radii, or 0.3 Å with H.", "binding": "No atom of it is within bonding distance of the surface, and it has no ordinary hydrogen bond.", "pair_that_comes_nearest_to_a_bond_ang": {"adsorbate P to surface C": 3.39}, "height_of_its_lowest_P_over_the_outermost_C_ang": 3.36, "its_most_changed_bonds_free_and_adsorbed_ang": {"P–H": [[1.419, 1.42], [1.419, 1.42], [1.419, 1.42]]}, "largest_move_in_the_slab_but_for_H_ang": {"C": 0.03}, "shortest_distance_to_its_periodic_images_ang": 10.21}, "parts_of_the_energy_eV": {"straining_the_slab": 0.0, "straining_the_adsorbate": 0.0, "joining_the_two_in_those_shapes": -0.19}, "rVV10's_term_within_the_whole_eV": -0.11, "bader_charges_e": {"net_on_the_adsorbate's_atoms": 0.0}, "dipole_of_the_free_adsorbate_debye": 0.64, "work_function_clean_and_covered_eV": [4.27, 4.26], "vibrations": {"about": "Harmonic and unscaled. The slab is fixed. Modes against the surface are rough, and those under 100 cm⁻¹ aren't listed.", "free_per_cm": [2404, 2403, 2392, 1132, 1132, 1000], "adsorbed_per_cm": [2396, 2395, 2384, 1129, 1125, 996, 165, 157], "change_of_zero_point_energy_on_adsorption_eV": 0.03}, "structure": {"about": "In Å, from the slab's nearest atom, with z along the outward normal.", "cell_ang": [[12.274, 0.0, 0.0], [-6.137, 10.629, 0.0], [0.0, 0.0, 17.0]], "adsorbate": ["P -1.33 -0.83 3.38", "H -1.09 0.51 2.95", "H -0.85 -0.57 4.69", "H -0.06 -1.28 2.92"], "nearest_atoms_of_the_slab": ["C 0.00 0.00 0.00", "C -1.23 -0.71 -0.01", "C 1.23 -0.71 0.01", "C -1.23 -2.13 0.00", "C 0.00 1.42 0.01", "C -2.46 0.00 0.00", "C 1.23 -2.13 0.01", "C 0.00 -2.83 0.01", "C -1.23 2.13 0.01", "C -2.46 1.42 0.01"]}}, "orbital_levels_from_the_vacuum_eV": {"about": "An empty level within 1.2 eV of the vacuum is left out.", "r²SCAN+rVV10": {"free_adsorbate": {"highest_filled": -6.95}}}, "runs_below": "They are those on the slab with its adsorbate, and any that ran out of memory. The references' had like inputs, and are left out with their warnings. The first steps were stopped after six on purpose, which the DFT code can call a failure.", "run_times": ["relaxations with a learned potential, and not DFT (54 atoms): 11 s on one shared H100.", "search for poses with the learned potential PET-MAD-S 1.6.0 and D3 (54 atoms): 446 s on 16 vCPUs (Intel Xeon).", "r²SCAN+rVV10 first steps from several poses in the DFT code, 3 runs (54 atoms): 184 to 305 s each on 8 vCPUs (AMD EPYC).", "r²SCAN+rVV10 relaxation, 3 runs (54 atoms): 30 to 223 s each on 8 vCPUs (AMD EPYC).", "r²SCAN+rVV10 forces at displaced structures, for vibrations, in the DFT code (54 atoms): 708 s on 8 vCPUs (AMD EPYC).", "r²SCAN+rVV10 single point, 2 runs (54 atoms): 44 to 79 s each on 8 vCPUs (AMD EPYC).", "rev-vdW-DF2 and RPBE single points (54 atoms): 43 s on 8 vCPUs (AMD EPYC)."]}